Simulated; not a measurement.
{"formula": "DyPSe3S", "space_group": "P-1", "property": "point defect", "of": {"defect": "Dy vacancy"}, "method": {"name": "r²SCAN+rVV10 supercell at one k-point, searched from several starting structures in PBEsol, corrected for its size, and set against HSE06's band edges", "program": "VASP 6.6.1, with our DFT code for the band edges and the permittivity, and pydefect 0.10.1 for the correction"}, "notes": ["Charges from +3 to −3 were calculated, in a supercell of 48 atoms whose images lie 11.0 Å apart. There, at one mean-value k-point, away from Γ, VASP relaxed 60 defect structures with PBEsol, and then, with r²SCAN+rVV10, the best at each charge that the defect held. A relaxation stops, often at its first step in the second functional, once it is predicted to gain under 4 meV more in the first or 8 meV in the second, and that gain is counted. One that runs out of steps may have up to 50 meV left. The size correction (after Kumagai and Oba) uses a static permittivity of 5.5 to 10.9 by axis.", "The remaining notes are on the crystal's structure and ground state.", "Dy is calculated as trivalent, with its 4f electrons held in the core, so their moment and levels are left out. Its PAW file is pslibrary's, regenerated with an added f projector that was set by agreement with VASP.", "The gap in r²SCAN+rVV10 is typically 20 to 30% too narrow, by our tests."], "caution": "Some of these results are doubtful; see the notes after them.", "structure": {"cell": {"a": 6.641, "b": 6.8, "c": 7.163, "alpha": 84.93, "beta": 88.43, "gamma": 80.18}, "sites": [["Dy", "2i", 0.2116, 0.1968, 0.0656], ["P", "2i", 0.3076, 0.7705, 0.7989], ["Se", "2i", 0.0737, 0.0423, 0.7344], ["Se", "2i", 0.1222, 0.5321, 0.7683], ["Se", "2i", 0.4267, 0.2612, 0.3841], ["S", "2i", 0.3951, 0.7777, 0.073]], "relaxed_in": "r²SCAN+rVV10", "starting_structure": "a calculated one from the Open Quantum Materials Database"}, "values": {"stable_charges": null, "transition_levels": null, "formation_energy_with_fermi_level_at_valence_band_top_eV": null, "formation_energy_with_fermi_level_in_mid_gap_eV": null}, "ground_state": {"method": "r²SCAN+rVV10", "program": "our DFT code", "energy_above_hull_meV_per_atom": 12, "magnetic_order_without_4f_moments": "none"}, "notes_on_the_results": {"notes": ["The band edges are HSE06's, by our DFT code, 2.1 eV apart. Aligned by the mean electrostatic potential, HSE06's valence-band top lies 0.29 eV below r²SCAN+rVV10's, and its conduction-band bottom 0.27 eV above r²SCAN+rVV10's, whose gap is 1.57 eV with the supercell's settings. The 4f electrons of Dy are held in the core, so any band edge, level or trapping that they would bring is left out. Unless it is said below, a deep level stays put while those edges move, so its depth changes by that edge's shift.", "The defect's levels aren't settled, since at a charge of +3 the whole cell rearranged. Started from the same rearrangement, the perfect supercell gains nothing that matters in PBEsol, so the rearrangement is the defect's own, and reaches too far for this cell.", "The study goes on without counting those runs of the defect, so none of the numbers below is settled. As the Fermi level rises through the gap, the defect's charge goes from +1 to −1, then −2, then −3. (+1/−1) isn't settled: at a charge of 0, no state was found that holds its hole, but with a calculated band mass of 1.3 free-electron masses that would be bound too tightly for a hydrogen-like model. Whatever that state's energy, the charges +1 and −1 cross 0.74 eV above the valence-band top and 1.38 eV below the conduction-band bottom, so the acceptor level is at least that deep. The charge of +1 may not be stable at all, since the state at a charge of 0 may lie lower. (−1/−2) lies 1.64 eV above the valence-band top and 0.48 eV below the conduction-band bottom. (−2/−3) lies 1.84 eV above the valence-band top and 0.29 eV below the conduction-band bottom: its hole traps itself on a single Se (one with 1 P neighbour). That comes from the closed shell's own orbital, counted from the band edge, which avoids the self-interaction that spreads such a carrier. This level moves with that edge, so HSE06's shift is no part of its depth.", "At a charge of −3, its 2 nearest S (at first 2.80 to 2.90 Å away) move about 0.25 Å outwards, its 5 nearest Se (at first 2.83 to 2.97 Å away) move by up to 0.3 Å outwards and 0.2 Å inwards, and its nearest P (at first 3.41 Å away) moves about 0.1 Å inwards. At a charge of −1, one Se atom nearby moves 2.5 Å, into the empty site, and then has 2 Se at 2.38 to 2.43 Å. At a charge of +1, one Se atom nearby moves 3.4 Å, into the empty site, and then has 4 Se at 2.50 to 2.76 Å and 2 S at 2.65 to 2.85 Å. At a charge of −2 the defect has the trapped hole. 60% of its orbital is on one Se, with 13% on another Se nearby. The first Se's bond to P, of 2.09 Å, lengthens by 0.10 Å.", "Formation energy, not settled: 1.57 eV with the Fermi level in mid-gap (1.15 eV at the valence-band top and −0.26 eV at the conduction-band bottom), under the conditions of growth that favour the defect most, with a chemical potential, counted from the element at 0 K, of −5.74 eV for Dy, in equilibrium with elemental Se, solid DyPSe₄ from OQMD and solid P₂Se₇ (structure by analogy). Under the conditions that favour it least, it costs 0.41 eV more. Where the energy is below zero, the defect would form until it had moved the Fermi level. These energies put the crystal 12 meV per atom above its competing phases of other formulas, which is within the functional's error, so it is taken as level with them, which narrows the chemical potentials' range or fixes them.", "At a charge of −2 the defect can capture an electron from the conduction-band bottom, which frees 0.29 eV. Its luminescence isn't settled, since its levels aren't, so these numbers are only for information. The atoms then move, by 5.5 amu^½ Å in mass-weighted distance, and give 0.47 eV to phonons, which is more than that, so it gives off no light. Of that relaxation, 0.13 eV is the correction for the cell's size, mostly for the ions' polarisation beyond it. The motion and its forces are only those within the cell. By the forces that set off that motion, the phonons' mean energy is 40 meV, and so the Huang–Rhys factor is 12. The two states' parabolas cross 0.02 eV up, which is the classical barrier to capture without light. Any error in HSE06's gap passes into these energies.", "At a charge of +3, +2, +1 and −1 at least one starting structure didn't settle, or rearranged the whole cell, and is left out. At a charge of −1 or above, the vacancy's holes can bond the anions around it in many ways. So further starting structures brought those anions together, or moved one towards the empty site. The most promising new structures, if any, were also relaxed in r²SCAN+rVV10, and count where it finds them clearly lower. A still lower one isn't ruled out.", "These further numbers aren't settled. A state at a charge of +3 isn't counted, since the whole cell rearranged. A state at a charge of 0 isn't counted, since this method can't put a further, loosely held hole on the same footing as the trapped first one. If they are counted, then by r²SCAN+rVV10's own states, at +3, +2, +1, 0, −1, −2 and −3, without the trapped one, (+3/+1) lies 0.13 eV above the valence-band top, (+1/0) lies 0.54 eV above the valence-band top and (0/−1) lies 0.95 eV above the valence-band top.", "At a charge of +1 it has in effect become Se on Dy's site beside a vacancy of Se. No barrier to that change was calculated, so a plain vacancy may persist, with other levels. Only the nearest neighbours are listed, so longer bonds may be left out."], "on_the_method": {"known_error": "This sort of defect wasn't checked systematically, but donors' levels deeper than 0.1 eV were 0.4 eV from measured ones on average, and anion vacancies' 0.6 eV; formation energies were 0.5 eV off for Schottky and Frenkel pairs, nearly all in halides, and a like calculation of neutral oxygen vacancies was 0.8 eV off."}}, "run_times": {"this_property": ["Our DFT code, r²SCAN single point (12 atoms, 36 k-points): 14 s on 4 vCPUs (Intel Xeon).", "Our DFT code, r²SCAN single point (12 atoms, 140 k-points): 19 s on 16 vCPUs (Intel Xeon).", "Our DFT code, r²SCAN single point with band energies, 2 runs (12 atoms, 36 k-points): 10 s (bands at 66 k-points) and 12 s (bands at 126 k-points) on 16 vCPUs (AMD EPYC).", "Our DFT code, r²SCAN single point with band energies, 2 runs (12 atoms): 24 s (36 k-points, bands at 15 k-points) and 33 s (60 k-points, bands at 4 k-points) on 4 vCPUs (Intel Xeon).", "Our DFT code, HSE06 single point with band energies (12 atoms, 36 k-points, bands at 5 k-points): 3.9 min on 16 vCPUs (AMD EPYC).", "Our DFT code, r²SCAN DFPT Γ-point phonons, permittivity and Born charges with their ground state (12 atoms, 48 k-points, 576-point k-mesh for the field's response in a reduced basis): 11 min on 16 vCPUs (AMD EPYC).", "pydefect, finite-size charge corrections, 81 runs: 2 to 5 s each on 4 vCPUs, summing to 4.2 min.", "Its runs, timed or not, include those on the perfect crystal, and any on an element, but not those behind its hull of competing phases."]}}